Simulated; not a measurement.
{"formula": "LaCrSb3", "space_group": "Pbcm", "property": "Bader charges", "method": {"name": "r²SCAN+rVV10, with Bader's analysis of the density", "program": "our DFT code", "known_error": "In our tests on over 100 crystals, our DFT code's and VASP's mean charges of an element differed by 0.01 e in the median, and by about 0.3 e at most, in perchlorates, where our DFT code's match a calculation with all the electrons."}, "notes": ["Sites are numbered by element in the order of the structure's list, and are given only where an element's atoms differ by 0.05 e or more.", "A Bader charge is not an oxidation state: in a salt it's usually smaller, and in an alloy it also counts how the atoms share the space.", "Our own script averages the atoms' charges, and gives any maximum of the density on a bond between two like atoms of a non-metal or metalloid to those atoms.", "Electrons between the atoms, as in an electride, count as an atom's unless the density has a maximum there.", "The values leave out spin–orbit coupling.", "The remaining notes are on the crystal's structure and ground state.", "r²SCAN puts the magnetic metals Cr, Fe and Co too low in energy beside many of their compounds, so one that has been made can seem unstable, most of all where that element is among its competing phases.", "r²SCAN+rVV10 can give a metal moments that are too large, or that the real one lacks, and can choose the wrong order."], "caution": "The crystal's structure or ground state is in some doubt; see the notes after the results.", "values": {"mean_charges_e": {"La": 1.49, "Cr": 0.67, "Sb": -0.72}, "charges_of_unlike_sites_e": {"Sb1": -0.6, "Sb2": -1.03, "Sb3": -0.53}, "mean_basin_volumes_Å3": {"La": 23.0, "Cr": 13.0, "Sb": 31.1}}, "structure": {"cell": {"a": 13.405, "b": 6.248, "c": 6.183}, "sites": [["La", "4d", 0.1904, 0.004, 0.25], ["Cr", "4c", 0.5901, 0.25, 0], ["Sb", "4c", 0.9987, 0.25, 0], ["Sb", "4d", 0.2814, 0.5006, 0.25], ["Sb", "4d", 0.4356, 0.1083, 0.25]], "relaxed_in": "r²SCAN+rVV10", "starting_structure": "a calculated one from the Materials Project"}, "ground_state": {"method": "r²SCAN+rVV10", "program": "our DFT code", "energy_above_hull_meV_per_atom": 25, "magnetic_order": "antiferromagnetic"}, "notes_on_the_results": {"notes": ["The remaining notes are on the crystal's structure and ground state.", "In its magnetic order, a distortion shifts atoms by up to 0.08 Å, which is averaged out in the structure that is given."]}, "run_times": {"this_property": ["Our DFT code, r²SCAN+rVV10 single point with Bader charges (40 atoms, 80 k-points, spin-polarised): 6.5 min on 16 vCPUs (AMD EPYC)."]}}